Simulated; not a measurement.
{"formula": "CaCuGa", "space_group": "C2/m", "property": "plasma frequency and Fermi velocity", "method": {"name": "r²SCAN", "program": "The DFT code and BoltzTraP2 26.3.1", "known_error": "In our tests on 28 metals, its plasma frequencies missed the measured ones by 13% in the median and were mostly too high, most of all in the magnets Fe and FeSn, at 1.7 and 2.6 times the measured."}, "notes": ["BoltzTraP2 interpolated the bands from 1271 irreducible k-points. The sums over the Fermi surface are at 300 K, without spin–orbit coupling. The plasma frequency is Drude's, unscreened. All electrons are taken to have one mean free path λ, which isn't calculated. Correlations that make electrons heavier are left out."], "caution": "The crystal's structure or ground state is in some doubt; see the notes after the results.", "structure": {"cell": {"a": 10.057, "b": 4.419, "c": 7.211, "beta": 133.01}, "sites": [["Ca", "4i", 0.0555, 0, 0.3099], ["Cu", "4i", 0.3351, 0, 0.2667], ["Ga", "4i", 0.3304, 0, 0.8968]], "relaxed_in": "r²SCAN", "starting_structure": "a calculated one from the Materials Project"}, "values": {"plasma_frequency_eV": 4.23, "rms_fermi_velocity_1e5_m_per_s": 5.63, "resistivity_times_mean_free_path_1e-16_ohm_m2": 17.1, "lowest_plasma_frequency_eV": 3.43, "highest_plasma_frequency_eV": 4.71, "resistivity_times_mean_free_path_along_best_axis_1e-16_ohm_m2": 15.1, "resistivity_times_mean_free_path_along_worst_axis_1e-16_ohm_m2": 22.4}, "ground_state": {"method": "r²SCAN", "program": "dft", "energy_above_hull_meV_per_atom": 23, "magnetic_order": "none"}, "notes_on_the_results": {"notes": ["The plasma frequency is 4.71 eV along b, 4.44 at 9° from the normal to the bc plane and 3.43 at 9° from c, with a root mean square of 4.23. On their own k-mesh, these sums have 0.42 states per eV and atom at the Fermi level.", "The resistivity times λ is 15.1 × 10⁻¹⁶ Ω m² along b, 15.6 at 5° from the normal to the bc plane and 22.4 at 5° from c, with a harmonic mean of 17.1.", "The remaining notes are on the crystal's structure and ground state.", "The crystal lies 23 meV per atom above another structure of this formula, one built by analogy with a form of EuCuGa, in space group Imm2."]}, "run_times": {"this_property": ["r²SCAN single point with band energies (6 atoms, 384 k-points, bands at 186 k-points): 31 s on 4 vCPUs (Intel Xeon).", "r²SCAN single point with band energies, 4 runs (6 atoms, 384 k-points): from 7 s (bands at 544 k-points) to 20 s (bands at 1,271 k-points) on 16 vCPUs, summing to 52 s.", "BoltzTraP2, band interpolation and Boltzmann transport, 3 runs (6 atoms, 4 bands): from 7 s (186 irreducible k-points) to 10 s (1,271 irreducible k-points) on 4 vCPUs (AMD EPYC), summing to 26 s.", "Together these used 18 vCPU-minutes."]}}